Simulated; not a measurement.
{"formula": "As2Te3", "space_group": "C2/m", "property": "point defect", "of": {"defect": "O on Te's site", "site": ["Te", "4i", 0.2787, 0, 0.336]}, "method": {"name": "HSE06 supercell at one k-point, with the atoms relaxed from where r²SCAN+rVV10 left them after a search in PBEsol, and corrected for its size, with r²SCAN+rVV10's changes of energy in a larger supercell of 100 atoms", "program": "VASP 6.6.1, with our DFT code for the band gap and the permittivities, and pydefect 0.10.1 for the correction", "known_error": "This sort of defect wasn't checked systematically, but donors' levels deeper than 0.1 eV were 0.3 eV from measured ones on average, and anion vacancies' 0.5 eV; those tests had no larger supercell and no relaxation in the hybrid."}, "notes": ["An electron that might trap itself beside it wasn't sought. Only the nearest neighbours are listed, so longer bonds may be left out. An element's sites are numbered in the order in which the structure lists them.", "The remaining notes are on the crystal's structure and ground state.", "Without spin–orbit coupling, a narrow gap in r²SCAN+rVV10 of a compound of Sb, Te, Hg or Tl can be too wide as well as too narrow.", "With spin–orbit coupling a gap in r²SCAN+rVV10 is usually too narrow, so it needn't be nearer the real one than the gap without."], "caution": "Some of these results are doubtful; see the notes after them.", "values": {"host_band_gap_eV": 0.75, "stable_charges": null, "transition_levels": [{"charges": "0/-2", "above_valence_band_eV": null, "below_conduction_band_eV": null}]}, "structure": {"cell": {"a": 14.624, "b": 4.022, "c": 9.994, "beta": 94.77}, "sites": [["As", "4i", 0.1179, 0, 0.4386], ["As", "4i", 0.295, 0, 0.8586], ["Te", "4i", 0.1284, 0, 0.9681], ["Te", "4i", 0.2787, 0, 0.336], ["Te", "4i", 0.465, 0, 0.712]], "relaxed_in": "r²SCAN+rVV10", "starting_structure": "a measured one from the Crystallography Open Database"}, "ground_state": {"method": "r²SCAN+rVV10", "program": "our DFT code", "energy_above_hull_meV_per_atom": 0, "magnetic_order": "none"}, "notes_on_the_results": {"notes": ["Charges from +2 to −2 were calculated, in a supercell of 50 atoms whose images lie 10.0 Å apart. There, at one mean-value k-point, away from Γ, VASP relaxed 74 defect structures with PBEsol, and then, with r²SCAN+rVV10, the best at each charge that the defect held. A relaxation stops, often at its first step in the second functional, once it is predicted to gain under 4 meV more in the first or 8 meV in the second, and that gain is counted. One that runs out of steps may have up to 50 meV left. The size correction (after Kumagai and Oba) uses a static permittivity of 21 to 137 by axis. Each of three sites of Te had its own search through the charges. The numbers here are for the site Te2, on which the defect costs least in r²SCAN+rVV10, to within 0.1 eV, in mid-gap.", "VASP then relaxed the perfect cell and four of the defect's structures in HSE06, on the same lattice but without dispersion forces. The perfect cell's atoms moved by up to 0.04 Å, which gained 0.11 eV, and the defect's structures were given the same moves beforehand. The valence-band top is the perfect cell's highest level, moved by r²SCAN's step from its k-point to the true top. The gap of 0.75 eV is HSE06's by our DFT code on r²SCAN's structure, less the 0.01 eV by which relaxing narrowed it at the cell's k-point. These values leave out spin–orbit coupling, which narrows the ground state's gap by 0.14 eV.", "With r²SCAN+rVV10, VASP also relaxed the states that are stable or nearly so in a larger supercell, of 100 atoms whose images lie 14.6 Å apart, and corrected them likewise. That changed their energies by +0.04 eV at 0 and +0.03 eV at −2. HSE06 wasn't run in that cell, and its energies at those charges are given the same changes.", "As the Fermi level rises through the gap, the defect's charge seems to go from 0 to −2. (0/−2) isn't settled: at a charge of −1, its hole might trap itself in so polar a crystal, and no distortion that would trap it was calculated. Whatever that state's energy, the charges 0 and −2 cross 0.63 eV above the valence-band top and 0.12 eV below the conduction-band bottom. The charge of 0 may not be stable at all, since the state at a charge of −1 may lie lower. No positive state was found to be stable in the gap (though the crossing (+2/0) lies only 0.01 eV inside the valence band).", "Counting from the valence-band top, the study from r²SCAN+rVV10's energies, in HSE06's gap of 0.76 eV on r²SCAN's structure, has (0/−2) unsettled at 0.64 eV.", "At a charge of 0, it has 3 As at 1.69 to 2.65 Å, where Te had 3 As at 2.62 to 2.92 Å, and lies 0.9 Å off the site. At a charge of −2, it has 2 As at 1.85 Å, where Te had 3 As at 2.62 to 2.92 Å, and lies 1.0 Å off the site, and one As atom has moved 1.1 Å away from the defect's site.", "At a charge of +2 it can rearrange, but the best such structure that was found misses being stable by 0.01 eV where it comes nearest: it has 1 As at 1.74 Å and 1 Te at 2.10 Å, where Te had 3 As at 2.62 to 2.92 Å, and lies 3.6 Å off the site, and one As atom has moved 1.2 Å towards the defect's site.", "The defect's own relaxation in HSE06 gained 0.12 eV at +2, 0.24 eV at +1, 0.02 eV at 0 and 0.07 eV at −2.", "At a charge of +2, +1 and −2 at least one starting structure didn't settle, or rearranged the whole cell, and is left out.", "The levels on the other sites are only for information, and are from r²SCAN+rVV10's energies in the first supercell, counted from HSE06's valence-band top. On Te1 it costs 0.12 eV more in mid-gap, and has no level in the gap, though that isn't settled. On Te3 it costs 0.18 eV more in mid-gap, and has (0/−3) unsettled at 0.52 eV, though that isn't settled. On Te1 the levels aren't settled, since at a charge of +2 and −2 the whole cell rearranged. Started from the same rearrangement, the perfect supercell gains nothing that matters in PBEsol, so the rearrangement is the defect's own, and reaches too far for this cell. On Te3 the levels aren't settled, since at a charge of +2 and −4 the whole cell rearranged. Started from the same rearrangement, the perfect supercell gains nothing that matters in PBEsol, so the rearrangement is the defect's own, and reaches too far for this cell. So a lower state on another site may have been missed."]}, "run_times": {"this_property": ["Our DFT code, r²SCAN single point, 2 runs (10 atoms): 6 s (40 k-points) and 16 s (120 k-points) on 4 vCPUs.", "Our DFT code, r²SCAN single point with band energies, 2 runs (10 atoms, 96 k-points): 3 s (bands at 26 k-points) and 3 s (bands at 141 k-points) on one H100 GPU.", "Our DFT code, r²SCAN single point with band energies, 2 runs (10 atoms, 96 k-points): 7 s (bands at 86 k-points) and 7 s (bands at 70 k-points) on 16 vCPUs (AMD EPYC).", "Our DFT code, r²SCAN single point with band energies (10 atoms, 81 k-points, bands at 4 k-points): 10 s on 4 vCPUs (Intel Xeon 6975P-C).", "Our DFT code, HSE06 single point with band energies (10 atoms, 60 k-points, bands at 12 k-points): 4.5 min on 16 vCPUs (AMD EPYC).", "Our DFT code, r²SCAN DFPT Γ-point phonons, permittivity and Born charges with their ground state (10 atoms, 120 k-points, 1,120-point k-mesh for the density and further k-points of its own for the field's response): 12 s on one H100 GPU.", "pydefect, finite-size charge corrections, 83 runs: 2 to 5 s each on 4 vCPUs, summing to 4.0 min.", "Its runs, timed or not, include those on the perfect crystal, and the semilocal search for the defect's structures."]}}